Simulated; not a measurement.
{"material": "β-In₀.₂₅Ga₁.₇₅O₃/β-Al₁.₅In₀.₅O₃ on β-Ga₂O₃(−201)", "family": "junctions of β-Ga₂O₃'s alloys", "design": {"substrate": "beta-Ga2O3", "face": "-201", "first": "beta-In0.25Ga1.75O3", "second": "beta-Al1.5In0.5O3"}, "junction": "β-In₀.₂₅Ga₁.₇₅O₃/β-Al₁.₅In₀.₅O₃ on β-Ga₂O₃(−201)", "structure": "β-gallia", "substrate": "β-Ga₂O₃", "face": "(−201)", "method": {"program": "dft", "version": "0.2.0 for most permittivities and relaxations of superlattices", "settings": "PAW at 520 eV. Each layer is relaxed in r²SCAN as a strained bulk crystal. Its band edges are those of a dielectric-dependent hybrid, which is PBE0 with its share of exact exchange set once to the inverse of the layer's electronic permittivity in r²SCAN. r²SCAN adds the shifts from a finer k-mesh and from spin–orbit coupling. The potentials at the atoms of an r²SCAN superlattice line up the two layers, whose middles are held while the interfaces relax, and the barriers are the mean of its two interfaces'."}, "check_against_measurements": {"summary": "The barrier for electrons was compared with 10 measured junctions of β-(Al,Ga)₂O₃ on β-Ga₂O₃ (Bhuiyan et al., 2020, 2021 and 2023; Wakabayashi et al., 2018), each a valence offset from photoemission plus measured gaps, with up to 52% Al, which was rounded to eighths. Its mean error was 0.07 eV in a value and 0.12 eV in a change between two junctions, but nine of the ten come from one laboratory and are uncertain by 0.15 to 0.2 eV, and four are on (100), which isn't offered here since its calculated value depends by up to 0.2 eV on where the alloy's cell is cut. The barrier for holes, on which the type of alignment rests, failed its check, and the face's effect, alloys with In or more Al, other substrates and the gaps are unchecked.", "properties": {"barrier for electrons": {"bar": "met", "least_change_taken_as_resolved": "0.2 eV"}}, "failed": {"barrier for holes": "an error in a change of 0.133 eV, against a bar of 0.06 and 0.125 for predicting no change"}}, "warnings": "An alloy is one small ordered cell, the interfaces are undoped, and the atoms don't vibrate. Whether a layer could be grown, or would relax its strain, separate or take another structure, is untested.", "definitions": "The barrier for electrons is the second layer's conduction edge less the first's, and that for holes is the first's valence edge less the second's. Of the four methods, the last is the result, and the only one that the check against measurements speaks of. The substrate only sets the lattice in the plane. Strain is positive under tension, against a lattice that in an alloy is interpolated linearly between calculated ones.", "barriers_from_the_first_layer_into_the_second_eV": {"r²SCAN": {"electrons": 0.98, "holes": -0.16}, "HSE06": {"electrons": 0.867, "holes": -0.13}, "dielectric-dependent hybrid": {"electrons": 1.036, "holes": 0.199}, "that hybrid with spin–orbit coupling": {"electrons": 1.036, "holes": 0.2}}, "calculated_alignment": "straddling (type I)", "layers": [{"material": "β-In₀.₂₅Ga₁.₇₅O₃", "is_an_ordered_model_of_an_alloy": true, "strains_along_the_cell_vectors_in_the_plane_percent": [-1.73, -1.52], "principal_strains_in_the_plane_percent": [-1.73, -1.52], "strain_along_the_growth_percent": 1.47, "mean_bonds_A": {"In–O": 2.131, "Ga–O": 1.998, "Ga–O in tetrahedra": 1.841}, "electronic_permittivity_r2scan": 3.8, "share_of_exact_exchange": 0.263, "orbitals_of_the_edges_r2scan": {"valence": {"O 2p": 0.982, "Ga 4p": 0.005, "Ga 3d": 0.007}, "conduction": {"O 2s": 0.312, "O 2p": 0.015, "In 5s": 0.106, "Ga 4s": 0.551, "Ga 4p": 0.015}}, "gap_eV": {"r²SCAN": 2.869, "HSE06": 4.012, "dielectric-dependent hybrid": 4.871, "that hybrid with spin–orbit coupling": 4.871}, "structure_before_relaxing_A": {"symbols": ["O", "O", "O", "O", "O", "O", "O", "O", "O", "O", "O", "O", "In", "Ga", "Ga", "Ga", "Ga", "Ga", "Ga", "Ga"], "cell": [[14.736743, 0.0, 0.0], [0.0, 3.039, 0.0], [3.49554, 0.0, 4.776452]], "positions": [[3.307989, 0.0, 1.03649], [10.67636, 1.5195, 1.03649], [13.0742, 0.0, 1.050819], [5.705828, 1.5195, 1.050819], [8.235743, 0.0, 1.26576], [15.604115, 1.5195, 1.26576], [9.99654, 0.0, 3.510692], [2.628169, 1.5195, 3.510692], [5.158084, 0.0, 3.725632], [12.526455, 1.5195, 3.725632], [14.924294, 0.0, 3.739962], [7.555923, 1.5195, 3.739962], [5.031466, 0.0, 0.028659], [12.399838, 1.5195, 0.028659], [13.200817, 0.0, 4.747793], [5.832445, 1.5195, 4.747793], [14.756219, 0.0, 1.838934], [7.387848, 1.5195, 1.838934], [3.476064, 0.0, 2.937518], [10.844436, 1.5195, 2.937518]]}, "structure_after_relaxing_A": {"symbols": ["O", "O", "O", "O", "O", "O", "O", "O", "O", "O", "O", "O", "In", "Ga", "Ga", "Ga", "Ga", "Ga", "Ga", "Ga"], "cell": [[14.736743, 0.0, 0.0], [0.0, 3.039, 0.0], [3.434852, 0.0, 4.799467]], "positions": [[3.158872, 0.0, 1.077768], [10.693523, 1.5195, 0.992275], [13.031119, 0.0, 1.060572], [5.746108, 1.5195, 1.242337], [8.277822, -0.0, 1.256624], [15.507452, 1.5195, 1.295759], [10.113248, -0.0, 3.423525], [2.555837, 1.5195, 3.535228], [5.003913, 0.0, 3.806864], [12.551411, 1.5195, 3.733213], [14.893311, -0.0, 3.752613], [7.410018, 1.5195, 3.72015], [5.070134, -0.0, 0.001222], [12.417858, 1.5195, -0.011127], [13.17319, 0.0, 4.773015], [5.647355, 1.5195, 4.807818], [14.676385, 0.0, 1.891449], [7.440433, 1.5195, 1.869412], [3.389092, -0.0, 2.931362], [10.958874, 1.5195, 2.834595]]}}, {"material": "β-Al₁.₅In₀.₅O₃", "is_an_ordered_model_of_an_alloy": true, "strains_along_the_cell_vectors_in_the_plane_percent": [-0.7, 0.13], "principal_strains_in_the_plane_percent": [-0.7, 0.13], "strain_along_the_growth_percent": 0.64, "mean_bonds_A": {"In–O": 2.135, "Al–O": 1.966, "Al–O in tetrahedra": 1.773}, "electronic_permittivity_r2scan": 3.22, "share_of_exact_exchange": 0.311, "orbitals_of_the_edges_r2scan": {"valence": {"O 2p": 0.969, "Al 3p": 0.02}, "conduction": {"O 2s": 0.283, "O 2p": 0.094, "In 5s": 0.316, "In 5p": 0.022, "Al 3s": 0.277, "Al 3p": 0.008}}, "gap_eV": {"r²SCAN": 3.689, "HSE06": 4.748, "dielectric-dependent hybrid": 6.105, "that hybrid with spin–orbit coupling": 6.107}, "structure_before_relaxing_A": {"symbols": ["O", "O", "O", "O", "O", "O", "O", "O", "O", "O", "O", "O", "In", "Al", "In", "Al", "Al", "Al", "Al", "Al"], "cell": [[14.736743, 0.0, 0.0], [0.0, 3.039, 0.0], [3.419624, 0.0, 4.662337]], "positions": [[3.291515, 0.0, 1.011727], [10.659887, 1.5195, 1.011727], [13.057498, 0.0, 1.025714], [5.689126, 1.5195, 1.025714], [8.215625, 0.0, 1.235519], [15.583997, 1.5195, 1.235519], [9.940742, 0.0, 3.426818], [2.57237, 1.5195, 3.426818], [5.098869, 0.0, 3.636623], [12.467241, 1.5195, 3.636623], [14.864852, 0.0, 3.65061], [7.496481, 1.5195, 3.65061], [5.031011, 0.0, 0.027974], [12.399382, 1.5195, 0.027974], [13.125357, 0.0, 4.634363], [5.756985, 1.5195, 4.634363], [14.726992, 0.0, 1.795], [7.35862, 1.5195, 1.795], [3.429376, 0.0, 2.867337], [10.797747, 1.5195, 2.867337]]}, "structure_after_relaxing_A": {"symbols": ["O", "O", "O", "O", "O", "O", "O", "O", "O", "O", "O", "O", "In", "Al", "In", "Al", "Al", "Al", "Al", "Al"], "cell": [[14.736743, 0.0, 0.0], [0.0, 3.039, 0.0], [3.430259, 0.0, 4.684095]], "positions": [[3.108828, -0.0, 1.102677], [10.919621, 1.5195, 1.043798], [13.232139, 0.0, 0.911394], [5.725048, 1.5195, 1.155835], [8.078331, -0.0, 1.393071], [15.531654, 1.5195, 1.266395], [10.088671, 0.0, 3.291024], [2.635349, 1.5195, 3.4177], [4.934863, -0.0, 3.772701], [12.441954, 1.5195, 3.52826], [15.058174, 0.0, 3.581418], [7.247382, 1.5195, 3.640297], [4.973651, -0.0, -0.023562], [12.570329, 1.5195, -0.033786], [13.193351, 0.0, 4.707657], [5.596673, 1.5195, 4.717881], [14.787523, 0.0, 1.78316], [7.28873, 1.5195, 1.870573], [3.379479, -0.0, 2.900934], [10.878273, 1.5195, 2.813522]]}}], "superlattice": {"thicknesses_A": {"β-Al₁.₅In₀.₅O₃": 14.1, "β-In₀.₂₅Ga₁.₇₅O₃": 14.4}, "atoms_held": [1, 4, 7, 10, 13, 16, 19, 22, 25, 28, 31, 34, 37, 40, 43, 46, 49, 52, 55, 58, 61, 64, 67, 70, 73, 76, 79, 82, 85, 88, 91, 94, 97, 100, 103, 106, 109, 112, 115, 118], "structure_before_relaxing_A": {"symbols": ["O", "O", "O", "O", "O", "O", "O", "O", "O", "O", "O", "O", "O", "O", "O", "O", "O", "O", "O", "O", "O", "O", "O", "O", "O", "O", "O", "O", "O", "O", "O", "O", "O", "O", "O", "O", "In", "In", "In", "Al", "Al", "Al", "In", "In", "In", "Al", "Al", "Al", "Al", "Al", "Al", "Al", "Al", "Al", "Al", "Al", "Al", "Al", "Al", "Al", "O", "O", "O", "O", "O", "O", "O", "O", "O", "O", "O", "O", "O", "O", "O", "O", "O", "O", "O", "O", "O", "O", "O", "O", "O", "O", "O", "O", "O", "O", "O", "O", "O", "O", "O", "O", "In", "In", "In", "Ga", "Ga", "Ga", "Ga", "Ga", "Ga", "Ga", "Ga", "Ga", "Ga", "Ga", "Ga", "Ga", "Ga", "Ga", "Ga", "Ga", "Ga", "Ga", "Ga", "Ga"], "cell": [[14.736743, 0.0, 0.0], [0.0, 3.039, 0.0], [5.85859, 0.0, 28.450686]], "positions": [[3.108828, 0.0, 1.102677], [6.539087, 0.0, 5.786772], [9.969346, 0.0, 10.470867], [10.919621, 1.5195, 1.043798], [14.34988, 1.5195, 5.727893], [3.043396, 1.5195, 10.411988], [13.232139, 0.0, 0.911394], [1.925655, 0.0, 5.595489], [5.355914, 0.0, 10.279584], [5.725048, 1.5195, 1.155835], [9.155307, 1.5195, 5.83993], [12.585566, 1.5195, 10.524025], [8.078331, 0.0, 1.393071], [11.50859, 0.0, 6.077166], [14.938849, 0.0, 10.761261], [0.794911, 1.5195, 1.266395], [4.22517, 1.5195, 5.95049], [7.655429, 1.5195, 10.634585], [10.088671, 0.0, 3.291024], [13.51893, 0.0, 7.975119], [16.949189, 0.0, 12.659214], [2.635349, 1.5195, 3.4177], [6.065608, 1.5195, 8.101795], [9.495867, 1.5195, 12.78589], [4.934863, 0.0, 3.772701], [8.365122, 0.0, 8.456796], [11.795381, 0.0, 13.140891], [12.441954, 1.5195, 3.52826], [15.872213, 1.5195, 8.212355], [4.565729, 1.5195, 12.89645], [15.058174, 0.0, 3.581418], [3.75169, 0.0, 8.265513], [7.181949, 0.0, 12.949608], [7.247382, 1.5195, 3.640297], [10.677641, 1.5195, 8.324392], [14.1079, 1.5195, 13.008487], [10.832241, 0.0, 28.427124], [8.40391, 0.0, 4.660533], [11.834169, 0.0, 9.344628], [18.428919, 1.5195, 28.4169], [1.263845, 1.5195, 4.650309], [4.694104, 1.5195, 9.334404], [13.193351, 0.0, 4.707657], [16.62361, 0.0, 9.391752], [5.317126, 0.0, 14.075847], [5.596673, 1.5195, 4.717881], [9.026932, 1.5195, 9.401976], [12.457191, 1.5195, 14.086071], [14.787523, 0.0, 1.78316], [3.481039, 0.0, 6.467255], [6.911298, 0.0, 11.15135], [7.28873, 1.5195, 1.870573], [10.718989, 1.5195, 6.554668], [14.149248, 1.5195, 11.238763], [3.379479, 0.0, 2.900934], [6.809738, 0.0, 7.585029], [10.239997, 0.0, 12.269124], [10.878273, 1.5195, 2.813522], [14.308532, 1.5195, 7.497617], [3.002048, 1.5195, 12.181712], [13.449649, 0.0, 15.130053], [16.884501, 0.0, 19.92952], [5.58261, 0.0, 24.728987], [6.247557, 1.5195, 15.04456], [9.682409, 1.5195, 19.844027], [13.117261, 1.5195, 24.643494], [8.585153, 0.0, 15.112857], [12.020005, 0.0, 19.912324], [15.454857, 0.0, 24.711791], [16.036885, 1.5195, 15.294622], [4.734994, 1.5195, 20.094089], [8.169846, 1.5195, 24.893556], [3.831856, 0.0, 15.308909], [7.266708, 0.0, 20.108376], [10.70156, 0.0, 24.907843], [11.061486, 1.5195, 15.348044], [14.496338, 1.5195, 20.147511], [17.93119, 1.5195, 24.946978], [5.667282, 0.0, 17.47581], [9.102134, 0.0, 22.275277], [12.536986, 0.0, 27.074744], [12.846614, 1.5195, 17.587513], [16.281466, 1.5195, 22.38698], [19.716318, 1.5195, 27.186447], [15.29469, 0.0, 17.859149], [18.729542, 0.0, 22.658616], [7.427651, 0.0, 27.458083], [8.105445, 1.5195, 17.785498], [11.540297, 1.5195, 22.584965], [14.975149, 1.5195, 27.384432], [10.447345, 0.0, 17.804898], [13.882197, 0.0, 22.604365], [17.317049, 0.0, 27.403832], [17.700795, 1.5195, 17.772435], [6.398904, 1.5195, 22.571902], [9.833756, 1.5195, 27.371369], [15.360911, 0.0, 14.053507], [4.05902, 0.0, 18.852974], [7.493872, 0.0, 23.652441], [7.971892, 1.5195, 14.041158], [11.406744, 1.5195, 18.840625], [14.841596, 1.5195, 23.640092], [8.727224, 0.0, 18.8253], [12.162076, 0.0, 23.624767], [15.596928, 0.0, 28.424234], [15.938132, 1.5195, 18.860103], [19.372984, 1.5195, 23.65957], [2.212503, 1.5195, 0.008351], [10.230419, 0.0, 15.943734], [13.665271, 0.0, 20.743201], [17.100123, 0.0, 25.542668], [17.73121, 1.5195, 15.921697], [6.429319, 1.5195, 20.721164], [9.864171, 1.5195, 25.520631], [13.679869, 0.0, 16.983647], [17.114721, 0.0, 21.783114], [5.81283, 0.0, 26.582581], [6.512908, 1.5195, 16.88688], [9.94776, 1.5195, 21.686347], [13.382612, 1.5195, 26.485814]]}, "structure_after_relaxing_A": {"symbols": ["O", "O", "O", "O", "O", "O", "O", "O", "O", "O", "O", "O", "O", "O", "O", "O", "O", "O", "O", "O", "O", "O", "O", "O", "O", "O", "O", "O", "O", "O", "O", "O", "O", "O", "O", "O", "In", "In", "In", "Al", "Al", "Al", "In", "In", "In", "Al", "Al", "Al", "Al", "Al", "Al", "Al", "Al", "Al", "Al", "Al", "Al", "Al", "Al", "Al", "O", "O", "O", "O", "O", "O", "O", "O", "O", "O", "O", "O", "O", "O", "O", "O", "O", "O", "O", "O", "O", "O", "O", "O", "O", "O", "O", "O", "O", "O", "O", "O", "O", "O", "O", "O", "In", "In", "In", "Ga", "Ga", "Ga", "Ga", "Ga", "Ga", "Ga", "Ga", "Ga", "Ga", "Ga", "Ga", "Ga", "Ga", "Ga", "Ga", "Ga", "Ga", "Ga", "Ga", "Ga"], "cell": [[14.736743, 0.0, 0.0], [0.0, 3.039, 0.0], [5.85859, 0.0, 28.450686]], "positions": [[3.179473, 0.0, 1.11852], [6.539087, 0.0, 5.786772], [9.971036, 0.0, 10.457615], [10.765926, 1.5195, 1.004036], [14.34988, 1.5195, 5.727893], [3.035643, 1.5195, 10.409702], [13.137317, 0.0, 0.955131], [1.925655, 0.0, 5.595489], [5.344799, 0.0, 10.260393], [5.839616, 1.5195, 1.16335], [9.155307, 1.5195, 5.83993], [12.577596, 1.5195, 10.526284], [8.24363, 0.0, 1.297714], [11.50859, 0.0, 6.077166], [14.937054, 0.0, 10.756787], [0.725078, 1.5195, 1.271224], [4.22517, 1.5195, 5.95049], [7.654851, 1.5195, 10.62653], [10.095894, 0.0, 3.315263], [13.51893, 0.0, 7.975119], [16.950286, 0.0, 12.668971], [2.63389, 1.5195, 3.414958], [6.065608, 1.5195, 8.101795], [9.547801, 1.5195, 12.766937], [4.94199, 0.0, 3.781887], [8.365122, 0.0, 8.456796], [11.815352, 0.0, 13.121667], [12.426945, 1.5195, 3.498729], [15.872213, 1.5195, 8.212355], [4.575643, 1.5195, 12.855349], [15.049119, 0.0, 3.584435], [3.75169, 0.0, 8.265513], [7.144546, 0.0, 12.907137], [7.291974, 1.5195, 3.589077], [10.677641, 1.5195, 8.324392], [14.121877, 1.5195, 13.000572], [10.921575, 0.0, 28.446074], [8.40391, 0.0, 4.660533], [11.838275, 0.0, 9.330592], [18.30946, 1.5195, 28.467454], [1.263845, 1.5195, 4.650309], [4.684438, 1.5195, 9.319212], [13.177081, 0.0, 4.691309], [16.62361, 0.0, 9.391752], [5.292285, 0.0, 14.05995], [5.606261, 1.5195, 4.704315], [9.026932, 1.5195, 9.401976], [12.461867, 1.5195, 14.069153], [14.720108, 0.0, 1.792947], [3.481039, 0.0, 6.467255], [6.896394, 0.0, 11.115186], [7.43815, 1.5195, 1.801491], [10.718989, 1.5195, 6.554668], [14.147197, 1.5195, 11.231795], [3.38936, 0.0, 2.917882], [6.809738, 0.0, 7.585029], [10.276328, 0.0, 12.238767], [10.846319, 1.5195, 2.783777], [14.308532, 1.5195, 7.497617], [3.001622, 1.5195, 12.176771], [13.375864, 0.0, 15.108669], [16.884501, 0.0, 19.92952], [5.579731, 0.0, 24.741743], [6.401191, 1.5195, 15.100642], [9.682409, 1.5195, 19.844027], [13.125093, 1.5195, 24.644744], [8.686714, 0.0, 15.053025], [12.020005, 0.0, 19.912324], [15.465577, 0.0, 24.733772], [15.910199, 1.5195, 15.279553], [4.734994, 1.5195, 20.094089], [8.178422, 1.5195, 24.889177], [3.660484, 0.0, 15.410021], [7.266708, 0.0, 20.108376], [10.704583, 0.0, 24.909252], [11.126538, 1.5195, 15.339137], [14.496338, 1.5195, 20.147511], [17.925204, 1.5195, 24.950906], [5.657756, 0.0, 17.465993], [9.102134, 0.0, 22.275277], [12.541383, 0.0, 27.064254], [12.853942, 1.5195, 17.591446], [16.281466, 1.5195, 22.38698], [19.657354, 1.5195, 27.195617], [15.295659, 0.0, 17.840684], [18.729542, 0.0, 22.658616], [7.404187, 0.0, 27.477235], [8.126865, 1.5195, 17.807223], [11.540297, 1.5195, 22.584965], [14.973221, 1.5195, 27.426882], [10.457314, 0.0, 17.799867], [13.882197, 0.0, 22.604365], [17.353306, 0.0, 27.450625], [17.665042, 1.5195, 17.822937], [6.398904, 1.5195, 22.571902], [9.820293, 1.5195, 27.374326], [15.270585, 0.0, 14.026706], [4.05902, 0.0, 18.852974], [7.488778, 0.0, 23.66434], [8.086891, 1.5195, 13.989467], [11.406744, 1.5195, 18.840625], [14.852741, 1.5195, 23.656706], [8.745179, 0.0, 18.842431], [12.162076, 0.0, 23.624767], [15.621519, 0.0, 28.444523], [15.926234, 1.5195, 18.876201], [19.372984, 1.5195, 23.65957], [2.207539, 1.5195, 0.027559], [10.296651, 0.0, 15.933104], [13.665271, 0.0, 20.743201], [17.116447, 0.0, 25.583043], [17.562851, 1.5195, 15.997189], [6.429319, 1.5195, 20.721164], [9.867806, 1.5195, 25.523928], [13.673702, 0.0, 16.959093], [17.114721, 0.0, 21.783114], [5.773357, 0.0, 26.613284], [6.540266, 1.5195, 16.938473], [9.94776, 1.5195, 21.686347], [13.391252, 1.5195, 26.491026]]}}, "run_times": ["r²SCAN relaxation of a strained layer in the DFT code (20 atoms): 43 s on 16 vCPUs (AMD EPYC).", "r²SCAN bands and permittivity of a strained layer in the DFT code (20 atoms): 186 s on 16 vCPUs (AMD EPYC).", "r²SCAN, HSE06, dielectric-dependent hybrid and spin–orbit levels of a strained layer in the DFT code (20 atoms): 80 s on 16 vCPUs (AMD EPYC).", "r²SCAN relaxation of a strained layer in the DFT code (20 atoms): 45 s on 16 vCPUs (AMD EPYC).", "r²SCAN bands and permittivity of a strained layer in the DFT code (20 atoms): 75 s on 16 vCPUs (AMD EPYC).", "r²SCAN, HSE06, dielectric-dependent hybrid and spin–orbit levels of a strained layer in the DFT code (20 atoms): 57 s on 16 vCPUs (AMD EPYC).", "r²SCAN relaxation of the superlattice (120 atoms): 98 s on 16 vCPUs (AMD EPYC)."]}